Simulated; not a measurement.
{"series": "Exchange of hydroxide, oxide or water for CH₃O₃S⁻, and a proton, to give M(IV) with 1 × methanesulfonate, at a net charge of 0", "what_changes": "the element M", "about": "These values are gathered from the members' own records, and the series may have further members that aren't given here. A pair of members is compared in the methods that have both. The methods disagree on it if two put it in opposite orders, each by more than any stated margin, and it's otherwise too close to tell if one is within that margin. Signs are counted likewise. A percentage is null where the mean size is within the margin. Agreement between methods doesn't show that they're right.", "quantities": [{"quantity": "log₁₀ K of exchange, with 12 outer waters", "methods_and_checks": ["Single points in def2-TZVPD and SMD water, with any CCSD(T) in a local approximation (DLPNO) and near its basis limit, on B3LYP-D4's structures and vibrations of the lowest forms that a learned potential proposed, at 25 °C. Any CCSD(T) has ωB97M-V's outer waters. All methods share their arrangements, which scatter by about 6 kJ/mol a solute, so small differences between members may be chance. We found too few measured constants of this sort to check it. As a rough guide, this is the check of our binding constants. Against 553 binding constants that were measured, or follow from measured constants, ωB97M-V's values with 12 outer waters were 2.5 powers of ten off on average (50% of their mean size), with a mean error of +1.8.", {"for": ["Ti"], "about": "The local approximation can err more for a metal's oxo ions than for other species. On seven such reactions it was within 0.04 eV of canonical CCSD(T) for four, and off by 1.0, 2.2 and 2.3 powers of ten for the rest, the last being for HMnO₄'s pKa with no outer waters, which it puts at −2.0 against the canonical −4.3 (about 50% off)."}], "members": [{"member": "Ti", "note": "[Ti(OH)₄(H₂O)₂] + CH₃O₃S⁻ + H⁺ ⇌ [Ti(CH₃O₃S)(OH)₃(H₂O)₂] + H₂O.", "ωB97M-V": 6.9, "PBE0-D3(BJ)": 6.6, "r²SCAN-D4": 5.0, "CCSD(T)": 7.7}, {"member": "Zr", "note": "[Zr(OH)₄(H₂O)₂] + CH₃O₃S⁻ + H⁺ ⇌ [Zr(CH₃O₃S)(OH)₃(H₂O)₂] + H₂O.", "ωB97M-V": 5.1, "PBE0-D3(BJ)": 3.9, "r²SCAN-D4": 2.8, "CCSD(T)": 5.4}, {"member": "Hf", "note": "[Hf(OH)₄(H₂O)₂] + CH₃O₃S⁻ + H⁺ ⇌ [Hf(CH₃O₃S)(OH)₃(H₂O)₂] + H₂O.", "ωB97M-V": 5.8, "PBE0-D3(BJ)": 5.1, "r²SCAN-D4": 3.4, "CCSD(T)": 6.0}], "agreement": {"margin": 0.5, "all methods": {"on_each_member's_sign": {"agree": 3, "disagree": 0}, "on_each_pair's_order": {"agree": 3, "disagree": 0}}, "PBE0-D3(BJ) against ωB97M-V": {"on_each_member's_sign": {"agree": 3, "disagree": 0}, "on_each_pair's_order": {"agree": 3, "disagree": 0}, "mean_difference": -0.733, "mean_absolute_difference_as_percent_of_the_mean_size": 12.4, "mean_absolute_difference_in_changes_between_members_as_percent_of_their_mean_size": 50.0}, "r²SCAN-D4 against ωB97M-V": {"on_each_member's_sign": {"agree": 3, "disagree": 0}, "on_each_pair's_order": {"agree": 3, "disagree": 0}, "mean_difference": -2.2, "mean_absolute_difference_as_percent_of_the_mean_size": 37.1, "mean_absolute_difference_in_changes_between_members_as_percent_of_their_mean_size": 27.8}, "CCSD(T) against ωB97M-V": {"on_each_member's_sign": {"agree": 3, "disagree": 0}, "on_each_pair's_order": {"agree": 3, "disagree": 0}, "mean_difference": 0.433, "mean_absolute_difference_as_percent_of_the_mean_size": 7.3, "mean_absolute_difference_in_changes_between_members_as_percent_of_their_mean_size": 33.3}}}, {"quantity": "log₁₀ K of exchange, with no outer waters", "methods_and_checks": ["Single points in def2-TZVPD and SMD water, with any CCSD(T) in a local approximation (DLPNO) and near its basis limit, on B3LYP-D4's structures and vibrations of the lowest forms that a learned potential proposed, at 25 °C. Each species' form was chosen by ωB97M-V, allowing for outer waters, and so needn't be its lowest without them, or in another method. We found too few measured constants of this sort to check it. As a rough guide, this is the check of our binding constants. Against 553 binding constants that were measured, or follow from measured constants, ωB97M-V's values with no outer waters were 9.3 powers of ten off on average (185% of their mean size), with a mean error of +9.3.", {"for": ["Ti"], "about": "The local approximation can err more for a metal's oxo ions than for other species. On seven such reactions it was within 0.04 eV of canonical CCSD(T) for four, and off by 1.0, 2.2 and 2.3 powers of ten for the rest, the last being for HMnO₄'s pKa with no outer waters, which it puts at −2.0 against the canonical −4.3 (about 50% off)."}], "members": [{"member": "Ti", "note": "[Ti(OH)₄(H₂O)₂] + CH₃O₃S⁻ + H⁺ ⇌ [Ti(CH₃O₃S)(OH)₃(H₂O)₂] + H₂O.", "ωB97M-V": 4.8, "PBE0-D3(BJ)": 7.5, "r²SCAN-D4": 6.2, "LC-ωPBE-D3(BJ)": 7.9, "CCSD(T)": 7.2}, {"member": "Zr", "note": "[Zr(OH)₄(H₂O)₂] + CH₃O₃S⁻ + H⁺ ⇌ [Zr(CH₃O₃S)(OH)₃(H₂O)₂] + H₂O.", "ωB97M-V": 5.2, "PBE0-D3(BJ)": 8.2, "r²SCAN-D4": 6.9, "LC-ωPBE-D3(BJ)": 8.2, "CCSD(T)": 7.2}, {"member": "Hf", "note": "[Hf(OH)₄(H₂O)₂] + CH₃O₃S⁻ + H⁺ ⇌ [Hf(CH₃O₃S)(OH)₃(H₂O)₂] + H₂O.", "ωB97M-V": 5.3, "PBE0-D3(BJ)": 8.2, "r²SCAN-D4": 6.8, "LC-ωPBE-D3(BJ)": 8.1, "CCSD(T)": 7.1}], "agreement": {"margin": 0.5, "all methods": {"on_each_member's_sign": {"agree": 3, "disagree": 0}, "on_each_pair's_order": {"agree": 0, "disagree": 0, "too_close_to_tell": 3}}, "PBE0-D3(BJ) against ωB97M-V": {"on_each_member's_sign": {"agree": 3, "disagree": 0}, "on_each_pair's_order": {"agree": 0, "disagree": 0, "too_close_to_tell": 3}, "mean_difference": 2.87, "mean_absolute_difference_as_percent_of_the_mean_size": 56.2, "mean_absolute_difference_in_changes_between_members_as_percent_of_their_mean_size": null}, "r²SCAN-D4 against ωB97M-V": {"on_each_member's_sign": {"agree": 3, "disagree": 0}, "on_each_pair's_order": {"agree": 0, "disagree": 0, "too_close_to_tell": 3}, "mean_difference": 1.53, "mean_absolute_difference_as_percent_of_the_mean_size": 30.1, "mean_absolute_difference_in_changes_between_members_as_percent_of_their_mean_size": null}, "LC-ωPBE-D3(BJ) against ωB97M-V": {"on_each_member's_sign": {"agree": 3, "disagree": 0}, "on_each_pair's_order": {"agree": 0, "disagree": 0, "too_close_to_tell": 3}, "mean_difference": 2.97, "mean_absolute_difference_as_percent_of_the_mean_size": 58.2, "mean_absolute_difference_in_changes_between_members_as_percent_of_their_mean_size": null}, "CCSD(T) against ωB97M-V": {"on_each_member's_sign": {"agree": 3, "disagree": 0}, "on_each_pair's_order": {"agree": 0, "disagree": 0, "too_close_to_tell": 3}, "mean_difference": 2.07, "mean_absolute_difference_as_percent_of_the_mean_size": 40.5, "mean_absolute_difference_in_changes_between_members_as_percent_of_their_mean_size": null}}}, {"quantity": "the product's shortest bond from the centre to that ligand, in Å", "methods_and_checks": ["B3LYP-D4 in C-PCM water, with no outer waters. Each species' form was chosen by ωB97M-V, allowing for outer waters, and so needn't be its lowest without them, or in another method."], "members": [{"member": "Ti", "note": "In [Ti(CH₃O₃S)(OH)₃(H₂O)₂].", "B3LYP-D4": 2.106}, {"member": "Zr", "note": "In [Zr(CH₃O₃S)(OH)₃(H₂O)₂].", "B3LYP-D4": 2.215}, {"member": "Hf", "note": "In [Hf(CH₃O₃S)(OH)₃(H₂O)₂].", "B3LYP-D4": 2.208}]}]}